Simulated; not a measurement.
{"formula": "Ba2NbSbO6", "space_group": "Pmmn", "property": "Mössbauer parameters", "of": {"nucleus": "121Sb"}, "method": {"name": "r²SCAN", "program": "dft", "known_error": "In our tests its isomer shifts missed 16 measured ones by 0.5 mm/s on average, and its quadrupole couplings missed 83 measured ones of various elements, three of them Sb's, by 10% in the median."}, "notes": ["The parameters are for atoms at rest. Velocities are for the γ ray of 37.13 keV. The coupling is eQVzz, for the ground level's tabulated quadrupole moment Q of −543 mb (Stone, IAEA, INDC(NDS)-0833, 2021).", "The isomer shift is against InSb, from the density at the nucleus by a straight line that is fitted to the measured shifts of 16 sites. In our tests that line put InSb itself at +0.47 mm/s, and not at zero. How well it ranks similar crystals hasn't been tested.", "Spin–orbit coupling is left out, which can move the gradients at and beside Sb. In our tests it moved some heavy elements' by next to nothing, and Bi's in Bi₂Se₃ by over half.", "The remaining notes are on the crystal's structure and ground state.", "The gap in r²SCAN is typically 20 to 30% too narrow, by our tests."], "structure": {"origin_choice": 2, "cell": {"a": 6.048, "b": 8.28, "c": 6.477}, "sites": [["Ba", "4e", 0.25, 0.5066, 0.2396], ["Nb", "2a", 0.25, 0.25, 0.769], ["Sb", "2b", 0.25, 0.75, 0.7797], ["O", "4e", 0.25, 0.0149, 0.8211], ["O", "4f", 0.0164, 0.25, 0.5835], ["O", "4f", 0.5004, 0.25, 0.0215]], "relaxed_in": "r²SCAN", "starting_structure": "a calculated one from the Alexandria database"}, "values": {"sites": {"Sb": {"isomer_shift_mm_per_s": -4.99, "quadrupole_coupling_mm_per_s": 13.24, "Vzz_1e21_V_per_m2": -30.2, "asymmetry": 0.54, "Vzz_axis": "along c"}}}, "ground_state": {"method": "r²SCAN", "program": "dft", "energy_above_hull_meV_per_atom": 90, "magnetic_order": "none"}, "notes_on_the_results": {"notes": ["By Löwdin's projections, Sb's valence shell holds 1.59 s and 1.87 p electrons, of which the p orbital along the axis of Vzz holds 0.78 electrons, and the two across it 0.55 each on average. These counts move charge from anions to cations, so they compare only between sites with like neighbours, and to about 0.03 electron. In our tests such counts followed large changes of a gradient, but not always those of about 10%. In a few test crystals an s electron was worth about −19 mm/s of shift, and a p electron +1."]}, "run_times": {"this_property": ["r²SCAN single point with electric field gradients (20 atoms, 120 k-points): 18 s on 4 vCPUs (AMD EPYC).", "r²SCAN single point (20 atoms, 120 k-points): 31 s on 4 vCPUs (AMD EPYC).", "Together these used 3.3 vCPU-minutes."]}}